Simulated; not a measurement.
{"film": "amorphous Ta₃N₅", "guest": "La", "method": "Plane-wave PAW DFT in our DFT code, at Γ, in fixed periodic cells with one added atom of the guest. Many starts were proposed by a learned potential, and r²SCAN found every structure here, with a cutoff of 330 eV, coarse grids and a held total spin. Energies are single points at those structures, with a free spin and the program's search for lower electronic states, in r²SCAN, r²SCAN+rVV10 and PBEsol at 570 eV, and in HSE06 and DD-PBE0 at 510 eV. (The cutoffs are smooth, and the program's warnings quote their upper ends, 10% higher.) Another method may prefer another site, spin or path than r²SCAN's. DD-PBE0 is PBE0 with 1/ε∞ of exact exchange, here 0.11. A full shell with a wide gap was tested for a magnetic state only in r²SCAN. There is no spin–orbit coupling, and no thermal or zero-point term. A cell's highest filled and lowest empty Kohn–Sham levels are given where they lie at the guest, shifted for its images, which can put them outside the gap.", "cells": "The film is modelled by 5 periodic cells, with no surface, which were chosen from 8 for a low energy and a wide gap. They were quenched from the melt, with springs to keep hot anions from pairing: 3 by the learned potential NEP89, under 1 GPa, at a median of about 40 K/ps and 2 by the learned potential PET-MAD-S 1.6 at a median of about 300 K/ps. The learned potential PET-MAD-S 1.6 then annealed each briefly and kept whichever of 230 or more local disturbances lowered it, and r²SCAN+rVV10 relaxed it to zero stress. This record uses 2 of them.", "check_against_measurements": "We found no measured energy of solution or charge level to check these against. Ten ions' bonds in silica, two silicate glasses and As₂Se₃ were a mean of 3.7% from those in X-ray absorption, and mostly too long, which missed our mark of 3%. The measured ions have compensating charges nearby, which these lack, and six are in a glass of another composition.", "known_errors": "Cells scatter by a median 0.14 eV, and in 10 trials another seed's first search moved the stablest energy by a mean of 0.15 eV (each about 6% of a typical one), and at worst by 0.65 eV. In cells four times as large, 9 energies at charge +1 moved by a mean of 0.02 eV (about 1%), 16 at +2 by 0.10 eV (2%), and 10 at higher charges by 0.25 eV (5%), and at worst by 0.53 eV. About a tenth of charged sites have a potential that is centred away from the guest, and can be further off. VASP's r²SCAN, at the same structures, differed from 21 energies of solution by a mean of 0.04 eV (1.5%). A search twice as hard found a site over 0.1 eV lower for 16 of 81 charges, and ended that much higher for 3. Real films have rarer and deeper sites, and other defects, than a few small cells do, and their density may differ.", "film_alone": {"atoms_in_a_cell": {"N": 70, "Ta": 42}, "density_g_per_cm3": 10.28, "r²SCAN_permittivity_at_Γ_as_a_median_of_three_cells": {"static": 42.15, "optical": 8.98}, "gap_at_Γ_eV": {"r²SCAN": 1.71, "r²SCAN+rVV10": 1.7, "PBEsol": 1.41, "HSE06": 2.33, "DD-PBE0": 2.14}}, "definitions": "An energy of solution is that of moving one atom from its own crystal (fcc La, relaxed in each semilocal method on a dense mesh), or from the vacuum, to the lowest site found in a cell. Any electrons go to or from the middle of that method's gap. A real contact sets another Fermi level, and each eV higher adds the charge × 1 eV, so a negative energy needn't mean that the metal dissolves. A charge is the whole cell's, and needn't be the guest's oxidation state. Its images are corrected by Kumagai and Oba's scheme. Charges from 0 to +3 were tried. A learned potential relaxed over 100 starts in a cell, in its voids and its bonds, and at each charge r²SCAN relaxed the lowest few and some others. The guest replaces no atom, so a slow reaction with the film could end lower. A charge has values only if r²SCAN leaves no loose electron, hole or spin in the film in at least half of the cells, though the film's own bonds may take up or give a pair of electrons. A level under 0 or over the gap lies in a band. Two of the film's atoms count as bonded up to 0.33 Å over their covalent radii's sum, unless both are Si, Ge, B or P and they share two or more N, O or C neighbours. A bond is listed as broken or made only if their distance also changes by over 0.5 Å, and a metal's contacts with metals, Si or Ge aren't listed.", "stablest_charge_at_mid-gap": {"r²SCAN": "+3", "r²SCAN+rVV10": "+3", "PBEsol": "+3", "HSE06": "+3", "DD-PBE0": "+3"}, "its_mean_energy_of_solution_eV": {"from_its_crystal": {"r²SCAN": -6.2, "r²SCAN+rVV10": -6.58, "PBEsol": -6.15}, "from_the_free_atom": {"r²SCAN": -10.13, "r²SCAN+rVV10": -10.8, "PBEsol": -10.89, "HSE06": -10.42, "DD-PBE0": -10.06}}, "references'_moments_μB": {"the_free_atom": {"r²SCAN": 3.0, "r²SCAN+rVV10": 3.0, "PBEsol": 1.0, "HSE06": 1.0, "DD-PBE0": 1.0}}, "methods_agree_on": {"the_sign_from_its_crystal": true, "the_sign_from_the_free_atom": true}, "by_charge": {"+3": {"mean_from_its_crystal_eV": {"r²SCAN": -6.2, "r²SCAN+rVV10": -6.58, "PBEsol": -6.15}, "mean_from_the_free_atom_eV": {"r²SCAN": -10.13, "r²SCAN+rVV10": -10.8, "PBEsol": -10.89, "HSE06": -10.42, "DD-PBE0": -10.06}, "r²SCAN_lowest_sites": {"cell 1": {"from_its_crystal_eV": -6.12, "charge_correction_in_that_eV": 0.66, "film's_bonds_changed": "none", "neighbours_Å": "N 2.38, N 2.38, N 2.52, N 2.57, N 2.75, N 2.90, N 3.28", "guest's_Bader_charge_e": 2.04, "cell's_moment_μB": 0, "atoms_within_3.6_Å_of_the_guest_xyz": "N 1.87 0.16 -1.46; N -0.50 -1.80 1.47; N -1.74 1.27 -1.29; N 1.21 2.22 0.46; N -2.27 0.44 1.48; N -2.36 -1.38 -0.98; Ta -3.13 0.28 -0.28; N 2.17 0.18 2.45; Ta -1.48 -0.98 3.00; Ta 2.54 2.16 -1.12; Ta 0.24 -3.48 0.80"}, "cell 2": {"from_its_crystal_eV": -6.28, "charge_correction_in_that_eV": 0.53, "film's_bonds_changed": {"broken": {"Ta–N": 2}, "made": {"Ta–N": 4}}, "neighbours_Å": "N 2.40, N 2.48, N 2.48, N 2.69, N 2.75, N 2.93, N 3.04, N 3.07, N 3.12", "guest's_Bader_charge_e": 2.06, "cell's_moment_μB": 0, "atoms_within_3.6_Å_of_the_guest_xyz": "N 0.75 1.01 2.05; N -0.37 2.42 -0.41; N 1.88 -1.40 0.81; N -1.22 -2.34 -0.46; N -2.73 0.18 -0.22; N 2.62 1.32 0.00; N 1.03 -1.97 -2.08; N 0.52 0.87 -2.89; N -1.99 -0.72 2.30; Ta -0.90 2.32 -2.23; Ta 2.73 0.47 1.89; Ta -2.77 -1.72 0.83; Ta 0.69 -3.28 -0.63; N 0.48 -1.26 3.19; Ta -0.11 2.90 1.93"}}}}, "charges_with_no_value": {"0": "In r²SCAN an electron lies in the film, away from the guest, in most or all of the cells.", "+1": "In r²SCAN an electron lies in the film, away from the guest, in most or all of the cells.", "+2": "In r²SCAN an electron lies in the film, away from the guest, in most or all of the cells."}, "run_times": ["the guest's starting places, by geometry alone, 2 runs: 7 s each on 4 vCPUs (Intel Xeon).", "relaxations with a learned potential, and not DFT, 16 runs (113 atoms): 5 to 27 s each on one shared H100.", "relaxations at each charge, in r²SCAN at the searches' cutoff, in our DFT code, 2 runs (113 atoms): 829 to 901 s each on 16 vCPUs (Intel Xeon 6975P-C).", "single points in r²SCAN, then r²SCAN+rVV10, then PBEsol, with the search for lower states, in our DFT code, 4 runs (112 to 113 atoms): 168 to 749 s each on 8 vCPUs (AMD EPYC, Intel Xeon).", "single points in HSE06, then DD-PBE0, with the search for lower states, in our DFT code, 2 runs (112 atoms): 21 to 22 s each on one H200.", "single points in HSE06, then DD-PBE0, with the search for lower states, in our DFT code, 2 runs (113 atoms): 19 s each on one H100.", "relaxations of the film with the guest taken out, in r²SCAN at the searches' cutoff, in our DFT code, 2 runs (112 atoms): 73 to 113 s each on 4 vCPUs (AMD EPYC 9755).", "single points in r²SCAN, with the search for lower states, in our DFT code (112 atoms): 118 s on 8 vCPUs (AMD EPYC).", "the free atom in r²SCAN, in our DFT code (1 atoms): 119 s on 8 vCPUs (AMD EPYC).", "the free atom in r²SCAN+rVV10, in our DFT code (1 atoms): 150 s on 8 vCPUs (AMD EPYC).", "the free atom in PBEsol, in our DFT code (1 atoms): 238 s on 8 vCPUs (AMD EPYC).", "the free atom in HSE06, in our DFT code (1 atoms): 66 s on 8 vCPUs (AMD EPYC).", "the free atom in DD-PBE0, in our DFT code (1 atoms): 173 s on 8 vCPUs (AMD EPYC).", "the guest's own crystal, relaxed in r²SCAN, in our DFT code (1 atoms): 37 s on 8 vCPUs (AMD EPYC).", "the guest's own crystal, relaxed in r²SCAN+rVV10, in our DFT code (1 atoms): 22 s on 8 vCPUs (AMD EPYC).", "the guest's own crystal, relaxed in PBEsol, in our DFT code (1 atoms): 11 s on 8 vCPUs (AMD EPYC)."]}